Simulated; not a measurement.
{"case": "Sb in place of Si at the interface of TiN(001) on Si(001)", "method": "The results below are calculated by density functional theory, and not measured. Each follows the name of its functional. The learned potential PET-MAD relaxed 181 starting structures. From its lowest, undistorted sites and displacements of the best, r²SCAN in our DFT code (PAW, 500 eV, Gaussian smearing of 0.1 eV) relaxed 23 to 0.02 eV/Å on a shifted 3×3 k-mesh, and gave the listed sites' values on 5×5. The slab has a dipole correction. Its two ends are held, at the distance that PET-MAD's relaxation or else the clean cell gave, unless r²SCAN's stress across it was over 0.3 GPa and so reset that. HSE06, also in our DFT code, ran on the whole cell at r²SCAN's structures. Its value is its difference from r²SCAN on 2×2, added to r²SCAN's. Taking that on 2×2 with another shift instead moves the energies and shifts that are given by up to 0.02 eV. For 4 of HSE06's sites our DFT code warned that a state with a gap or unpaired electrons might lie lower, which wasn't pursued. Band edges are the bulk crystal's in the same functional, placed in the cell by the potential at its atoms. For the lower density, only each region's lowest site, and any undistorted rival of a distorted one, were relaxed again by r²SCAN in a wider cell, with spin where they had it and values on 3×3. The meshes leave a change of under about 0.03 eV between the densities unresolved. A site has spin only where a moment is given. Nothing has spin–orbit coupling.", "check_against_measurements": "This method failed its check against measurements: r²SCAN missed 14 segregation and partition energies at silicides and germanides by 0.46 eV (root mean square), against 0.28 eV for guessing zero, though nearly all of those rest on one study each and about half weren't at equilibrium. Its shifts at the lowest site missed 22 measured changes in the effective barrier, mostly at unknown densities of dopant, by 0.26 eV, against 0.29 eV for guessing no change, and had the right sign for only 11 of the 15 that were 0.1 eV or more. No measurement tested the segregation energy from the semiconductor's interior, which site is lowest, the barriers themselves, or any value in HSE06 or at the lower density.", "numerical_checks": "In 24 cases at contacts, r²SCAN single points in VASP came within 0.08 eV of our DFT code's for one segregation energy each and any shift, and a finer k-mesh moved those by up to 0.04 eV. A longer search found no lower site for that energy but for a form of Se in Si that only a dense sheet can take. A slab thinner by a fifth moved four dopants' energies at one contact by up to 0.07 eV from the semiconductor's interior and 0.13 eV from the metal's.", "limits": "This is one ordered interface at 0 K, with one dopant atom in each cell. It has no steps, dislocations, vacancies, clusters or second phases, which can dominate a real sample, and nothing tests whether so much of the dopant would dissolve.", "interface": "Calculated figures here are r²SCAN's, unless another method is named. TiN (rock salt, space group Fm-3m, with a = 4.23 Å before straining) is laid with its (001) face on Si(001), and its [1 0 0] direction along the semiconductor's [3 1 0]. The semiconductor has r²SCAN's own lattice, and the contact is strained to fit it, by +1.7% both along that direction and across it. That leaves it under a mean tension of 7.1 GPa, which a relaxed film lacks. That stress lowers a dopant's energy inside the contact by about 0.22 eV for each 5 Å³ that it adds, and does the opposite for one that shrinks the crystal. This orientation was picked because it fits a small cell, and needn't be the one in which a real film grows. The Si ends in a plane of 5 Si, with 2 bonds between those atoms. The next plane has 8 Ti and 8 N, and the one over it 8 Ti and 8 N. The bonds from the semiconductor to the contact, up to 1.2 times the sum of the covalent radii, are 6 Si–Ti of 2.56 to 2.91 Å and 2 Si–N of 1.84 to 1.86 Å. The slab has 30 Å of the semiconductor under 15 Å of the contact. The contact's far face is held on the strained crystal's sites, and is bare. Hydrogen closes every bond of the semiconductor's far face. The learned potential PET-MAD searched over where the contact begins and how the two lie, and r²SCAN relaxed 2 of its lowest structures. The lowest of those was taken. Short anneals with that potential then found no lower arrangement of the same atoms, and in r²SCAN another is only 0.18 eV higher. The search may have missed a lower structure, and kept only abrupt ones, so any mixing or further reaction of the two crystals is left out. The structure wasn't compared with a measured one.", "definitions": "The segregation energy is that of the cell with Sb on the lowest site found at the interface, less that with it on the lowest found in one side's interior, both in place of Si. It is negative where the dopant prefers the interface, which reaches from about 4.0 Å under the boundary to 4.3 Å over it. The boundary is the height at which Si, below, meets TiN. The energies in sites count from that lowest site at the interface. Every cell is neutral and has one dopant, so in an interior too the dopants form a sheet. Its carriers can pass to the other side, 1 to 2 nm away, so that reference isn't a bulk crystal's at a set Fermi level. The shift is the doped cell's barrier for electrons less the clean cell's, from the electrostatic potential at the deep atoms of each side, so that it includes any band bending in the first 1 to 2 nm. The barrier for holes changes by as much the other way. A barrier lies between the Fermi level and a band edge of bulk Si, and is negative where the Fermi level is in that band. Sb was also tried as an interstitial, with DFT only where the potential put that near the lowest. Sites that replace different atoms are compared at the chemical potentials that the crystals Si and TiN set. It wasn't tried in place of Ti or N, where it may lie lower.", "warnings": ["HSE06 had a coarse k-mesh here, on which other contacts' shifts were up to about 0.1 eV off.", "Some of these results are doubtful; see the notes after them."], "dopant_density_in_1e14_per_cm2": 1.35, "segregation_energy_eV": {"from the interior of Si": {"r2SCAN": -1.27, "HSE06": -1.31}}, "electron_barrier_shift_eV": {"r2SCAN": 0.17, "HSE06": 0.22}, "lowest_site_at_the_interface": {"relaxed_in": "r2SCAN", "place": "the first atomic layer of Si", "sort": "in place of Si", "height_over_the_boundary_A": -1.2, "neighbours": "2 Si at 2.52 to 2.57 Å, 1 N at 2.74 Å and 2 Ti at 2.84 to 2.98 Å", "replaces_atom": 110, "moved_off_that_site_A": 0.6}, "barriers_eV": {"r2SCAN": {"clean": {"for electrons": 0.54, "for holes": 0.24}, "doped": {"for electrons": 0.71, "for holes": 0.07}}, "HSE06": {"clean": {"for electrons": 0.68, "for holes": 0.47}, "doped": {"for electrons": 0.9, "for holes": 0.25}}}, "at_a_lower_density_in_r2SCAN": {"dopant_density_in_1e14_per_cm2": 0.67, "segregation_energy_eV": {"from the interior of Si": -1.07}, "electron_barrier_shift_eV": -0.1, "neighbours_at_the_interface": "3 Si at 2.52 to 2.61 Å and 1 Ti at 2.71 Å"}, "sites": [{"relaxed_in": "r2SCAN", "place": "the interior of Si", "sort": "in place of Si", "height_over_the_boundary_A": -16.0, "neighbours": "4 Si at 2.57 Å", "replaces_atom": 54, "counts_as_the_interface": false, "energy_eV": {"r2SCAN": 1.27, "HSE06": 1.31}, "raises_the_upper_ends_levels_against_the_lowers_by_eV": {"r2SCAN": 0.61}}, {"relaxed_in": "r2SCAN", "place": "the seventh atomic layer of Si", "sort": "in place of Si", "height_over_the_boundary_A": -9.2, "neighbours": "4 Si at 2.57 Å", "replaces_atom": 69, "counts_as_the_interface": false, "energy_eV": {"r2SCAN": 1.11}, "raises_the_upper_ends_levels_against_the_lowers_by_eV": {"r2SCAN": 0.57}}, {"relaxed_in": "r2SCAN", "place": "the third atomic layer of Si", "sort": "in place of Si", "height_over_the_boundary_A": -3.5, "neighbours": "4 Si at 2.59 to 2.62 Å", "replaces_atom": 123, "counts_as_the_interface": true, "energy_eV": {"r2SCAN": 0.6, "HSE06": 0.57}, "electron_barrier_shift_eV": {"r2SCAN": -0.47, "HSE06": -0.55}}, {"relaxed_in": "r2SCAN", "place": "the first atomic layer of Si", "sort": "in place of Si", "height_over_the_boundary_A": -1.4, "neighbours": "3 Si at 2.52 to 2.61 Å and 1 Ti at 2.72 Å", "replaces_atom": 115, "counts_as_the_interface": true, "energy_eV": {"r2SCAN": 0.1, "HSE06": 0.06}, "electron_barrier_shift_eV": {"r2SCAN": -0.19, "HSE06": -0.24}}, {"relaxed_in": "r2SCAN", "place": "the first atomic layer of Si", "sort": "in place of Si", "height_over_the_boundary_A": -1.4, "neighbours": "3 Si at 2.53 to 2.62 Å and 1 Ti at 2.72 Å", "replaces_atom": 125, "counts_as_the_interface": true, "energy_eV": {"r2SCAN": 0.16}, "electron_barrier_shift_eV": {"r2SCAN": -0.19}}, {"relaxed_in": "r2SCAN", "place": "the first atomic layer of Si", "sort": "in place of Si", "height_over_the_boundary_A": -1.3, "neighbours": "3 Si at 2.54 to 2.85 Å and 2 Ti at 2.84 to 3.01 Å", "replaces_atom": 120, "counts_as_the_interface": true, "energy_eV": {"r2SCAN": 0.23}, "electron_barrier_shift_eV": {"r2SCAN": -0.19}}, {"relaxed_in": "r2SCAN", "place": "the first atomic layer of Si", "sort": "in place of Si", "height_over_the_boundary_A": -1.2, "neighbours": "2 Si at 2.52 to 2.57 Å, 1 N at 2.74 Å and 2 Ti at 2.84 to 2.98 Å", "replaces_atom": 110, "moved_off_that_site_A": 0.6, "counts_as_the_interface": true, "energy_eV": {"r2SCAN": 0.0, "HSE06": 0.0}, "electron_barrier_shift_eV": {"r2SCAN": 0.17, "HSE06": 0.22}}], "change_in_an_electrons_potential_energy": {"about": "In r²SCAN, with the dopant on that lowest site: the median over the other atoms in slices of 4 Å, against the deep atoms of Si.", "height_over_the_boundary_A": [-30, -26, -21, -18, -15, -11, -6, -3, 2, 6, 11, 15], "eV": [0.0, 0.0, 0.0, 0.0, 0.0, 0.0, 0.0, -0.01, -0.19, -0.18, -0.17, -0.17]}, "structures": {"about": "Cartesian positions in Å, both relaxed in r²SCAN. The doped one has the lowest site at the interface, and began from PET-MAD's relaxed structure. Atoms count from 1.", "cell": [[3.8496, 7.6993, 0.0], [-7.6993, 3.8496, 0.0], [0.0, 0.0, 61.0836]], "boundary_z": 38.74, "held_atoms": [1, 2, 9, 10, 17, 18, 25, 26, 33, 34, 41, 42, 43, 44, 45, 46, 47, 48, 49, 50, 180, 181, 182, 183, 190, 191, 192, 193, 200, 201, 202, 203, 210, 211, 212, 213, 220, 221, 222, 223, 230, 231, 232, 233, 240, 241, 242, 243, 250, 251, 252, 253], "clean": ["Si 1.914 4.133 7.873", "Si -3.861 3.785 9.159", "Si -3.861 5.714 10.517", "Si -1.936 1.902 11.876", "Si -1.936 3.827 13.236", "Si -3.861 11.524 14.596", "Si -0.011 1.899 15.957", "Si -1.936 9.599 17.317", "Si 1.914 7.982 7.873", "Si -3.861 7.634 9.159", "Si -3.861 9.564 10.517", "Si -1.936 5.752 11.876", "Si -1.936 7.677 13.236", "Si -0.011 3.824 14.596", "Si -0.011 5.749 15.957", "Si -5.786 5.750 17.317", "Si -1.936 4.133 7.873", "Si -3.861 11.484 9.159", "Si -0.011 1.864 10.517", "Si -1.936 9.601 11.876", "Si -5.786 3.827 13.236", "Si -0.011 7.674 14.596", "Si -0.011 9.599 15.957", "Si 1.914 5.750 17.317", "Si -1.936 7.982 7.873", "Si -0.011 3.785 9.159", "Si -0.011 5.714 10.518", "Si -5.786 5.752 11.876", "Si 1.914 3.827 13.236", "Si -3.861 3.824 14.596", "Si -3.861 5.749 15.957", "Si -1.936 1.900 17.317", "Si -5.786 4.133 7.873", "Si -0.011 7.634 9.159", "Si -0.011 9.563 10.517", "Si 1.914 5.752 11.876", "Si 1.914 7.677 13.236", "Si -3.861 7.674 14.596", "Si -3.861 9.599 15.957", "Si -1.936 5.750 17.317", "H 1.915 5.606 7.671", "H -5.786 7.416 6.500", "H -1.936 1.756 7.670", "H 1.914 7.415 6.500", "H -1.935 3.566 6.500", "H -1.937 5.606 7.671", "H -1.935 9.455 7.669", "H -1.936 7.415 6.500", "H -5.785 5.606 7.670", "H -5.785 3.566 6.500", "Si -5.786 3.825 18.677", "Si -0.011 7.674 20.039", "Si -0.011 9.599 21.399", "Si 1.915 5.751 22.760", "Si 1.915 7.676 24.121", "Si -3.861 7.675 25.482", "Si -3.862 9.599 26.844", "Si -1.931 5.741 28.196", "Si -1.934 7.659 29.558", "Si -0.016 3.816 30.934", "Si 1.914 3.825 18.678", "Si -3.861 3.825 20.038", "Si -3.861 5.749 21.398", "Si -1.936 1.901 22.760", "Si -1.936 3.825 24.122", "Si -3.859 11.525 25.483", "Si -0.005 1.902 26.842", "Si -1.939 9.595 28.207", "Si -5.783 3.824 29.566", "Si -0.009 7.675 30.918", "Si 1.913 7.675 18.677", "Si -3.861 7.674 20.038", "Si -3.861 9.600 21.397", "Si -1.937 5.749 22.760", "Si -1.938 7.676 24.118", "Si -0.008 3.824 25.478", "Si -0.011 5.751 26.834", "Si -5.781 5.755 28.209", "Si 1.908 3.840 29.565", "Si -3.853 3.817 30.923", "Si -1.936 3.825 18.677", "Si 3.838 7.675 20.037", "Si -0.012 1.901 21.398", "Si -1.937 9.600 22.758", "Si -5.787 3.825 24.118", "Si -0.014 7.677 25.477", "Si -0.017 9.600 26.839", "Si 1.908 5.758 28.200", "Si 1.912 7.689 29.554", "Si -3.861 7.680 30.913", "Si -1.936 7.675 18.678", "Si -0.011 3.826 20.038", "Si -0.011 5.750 21.400", "Si -5.786 5.750 22.758", "Si -5.783 7.674 24.118", "Si -3.864 3.826 25.480", "Si -3.860 5.749 26.842", "Si -1.937 1.904 28.191", "Si -1.932 3.818 29.560", "Si 3.833 7.691 30.916", "Si -0.006 5.750 32.273", "Si -5.789 5.695 33.697", "Si -5.741 7.621 35.017", "Si -3.733 3.901 36.482", "Si -2.963 5.871 37.786", "Si -0.008 9.591 32.292", "Si 1.953 5.672 33.599", "Si 1.962 7.546 34.968", "Si -3.819 7.685 36.459", "Si -4.519 9.461 37.886", "Si -3.897 5.752 32.265", "Si -1.945 1.863 33.666", "Si -1.974 3.901 34.882", "Si 3.793 7.596 36.510", "Si -0.721 1.951 37.392", "Si -3.832 9.616 32.261", "Si -1.969 5.829 33.581", "Si -1.963 7.769 34.954", "Si -0.063 3.838 36.191", "Si -0.361 5.757 37.490", "Si -0.013 1.894 32.314", "Si -1.927 9.694 33.662", "Si -5.761 3.837 35.187", "Si -0.009 7.681 36.215", "Si -3.103 1.850 37.394", "Ti -3.265 11.116 39.940", "N -3.273 6.156 39.576", "Ti -4.254 9.092 41.889", "N -4.216 4.264 41.935", "Ti -5.172 7.151 44.004", "N -1.339 10.040 44.079", "Ti -2.174 8.205 39.939", "N -2.282 3.321 39.925", "Ti -3.243 6.187 41.915", "N 0.590 9.084 41.991", "Ti -4.233 4.269 44.041", "N -0.373 7.150 44.073", "Ti 0.635 9.079 39.910", "N 0.604 4.201 39.901", "Ti -0.355 7.158 41.972", "N -0.377 2.329 41.990", "Ti -1.345 5.231 44.060", "N 2.508 8.107 44.085", "Ti 1.414 6.198 39.751", "N -6.136 5.215 39.842", "Ti 0.592 4.277 41.978", "N -3.269 11.005 41.937", "Ti -0.367 2.331 44.083", "N -4.231 9.076 44.028", "Ti -5.302 7.080 39.928", "N -1.349 10.057 39.869", "Ti -6.168 5.240 41.971", "N -2.304 8.118 41.919", "Ti -3.266 10.995 44.045", "N -3.260 6.191 44.039", "Ti -4.230 4.161 39.938", "N -0.396 7.240 39.908", "Ti -1.325 10.029 41.971", "N -1.330 5.224 41.949", "Ti -2.305 8.112 44.018", "N -2.299 3.304 44.088", "Ti -1.272 5.145 39.907", "N 2.490 8.087 39.914", "Ti -2.272 3.283 42.001", "N 1.547 6.181 41.914", "Ti 0.589 9.085 44.088", "N 0.589 4.263 44.076", "Ti -0.381 2.341 39.912", "N -4.165 9.104 39.673", "Ti 2.481 8.090 41.983", "N -5.184 7.148 41.913", "Ti 1.546 6.180 44.089", "N -6.149 5.225 44.077", "Ti -6.142 5.226 46.181", "N -2.302 8.113 46.146", "Ti -3.265 11.001 48.260", "N -3.265 6.190 48.271", "Ti -4.226 9.077 50.367", "N -4.226 4.264 50.373", "Ti -5.188 7.151 52.482", "N -1.338 10.038 52.482", "Ti -6.150 5.226 54.584", "N -2.300 8.113 54.584", "Ti -1.346 10.042 46.184", "N -1.339 5.227 46.161", "Ti -2.299 8.114 48.263", "N -2.303 3.304 48.284", "Ti -3.263 6.188 50.359", "N 0.586 9.075 50.373", "Ti -4.225 4.263 52.482", "N -0.376 7.151 52.482", "Ti -1.338 10.038 54.584", "N -1.338 5.226 54.584", "Ti -2.306 3.307 46.174", "N 1.550 6.188 46.165", "Ti 0.587 9.073 48.261", "N 0.589 4.264 48.280", "Ti -0.374 7.151 50.381", "N -0.375 2.339 50.373", "Ti -1.338 5.226 52.482", "N 2.512 8.113 52.482", "Ti -2.300 3.301 54.584", "N 1.549 6.188 54.584", "Ti 2.517 8.108 46.173", "N -5.186 7.152 46.142", "Ti 1.548 6.187 48.251", "N -6.147 5.226 48.279", "Ti 0.587 4.264 50.379", "N -3.262 11.000 50.373", "Ti -0.376 2.339 52.482", "N -4.225 9.076 52.482", "Ti 2.512 8.113 54.584", "N -5.188 7.151 54.584", "Ti -4.223 9.068 46.177", "N -4.225 4.265 46.152", "Ti -5.189 7.150 48.266", "N -1.340 10.038 48.279", "Ti -6.152 5.225 50.368", "N -2.301 8.113 50.373", "Ti -3.263 11.000 52.482", "N -3.263 6.188 52.482", "Ti -4.225 9.076 54.584", "N -4.225 4.264 54.584", "Ti -3.266 6.192 46.184", "N 0.586 9.075 46.175", "Ti -4.225 4.263 48.262", "N -0.379 7.150 48.282", "Ti -1.337 10.037 50.367", "N -1.339 5.226 50.372", "Ti -2.300 8.113 52.482", "N -2.300 3.301 52.482", "Ti -3.263 6.188 54.584", "N 0.587 9.076 54.584", "Ti -0.383 7.153 46.168", "N -0.375 2.338 46.175", "Ti -1.338 5.227 48.262", "N 2.513 8.112 48.284", "Ti -2.300 3.300 50.382", "N 1.549 6.188 50.369", "Ti 0.587 9.076 52.482", "N 0.587 4.263 52.482", "Ti -0.376 7.151 54.584", "N -0.376 2.339 54.584", "Ti 0.592 4.261 46.172", "N -3.265 10.998 46.151", "Ti -0.376 2.342 48.261", "N -4.224 9.073 48.274", "Ti 2.510 8.113 50.382", "N -5.187 7.150 50.374", "Ti 1.549 6.188 52.482", "N -6.150 5.226 52.482", "Ti 0.587 4.264 54.584", "N -3.263 11.000 54.584"], "doped": ["Si 1.914 4.133 7.540", "Si -3.861 3.785 8.826", "Si -3.871 5.719 10.187", "Si -1.949 1.926 11.547", "Si -1.957 3.855 12.910", "Si -3.885 11.567 14.272", "Si -0.043 1.948 15.634", "Si -1.971 9.662 16.997", "Si 1.914 7.982 7.540", "Si -3.861 7.634 8.825", "Si -3.871 9.568 10.186", "Si -1.949 5.775 11.548", "Si -1.957 7.705 12.910", "Si -0.035 3.868 14.272", "Si -0.043 5.798 15.634", "Si -5.821 5.813 16.997", "Si -1.936 4.133 7.540", "Si -3.861 11.484 8.825", "Si -0.022 1.869 10.187", "Si -1.949 9.625 11.547", "Si -5.807 3.855 12.910", "Si -0.035 7.717 14.272", "Si -0.043 9.647 15.635", "Si 1.879 5.813 16.997", "Si -1.936 7.982 7.540", "Si -0.011 3.785 8.826", "Si -0.021 5.719 10.187", "Si -5.799 5.775 11.547", "Si 1.892 3.855 12.910", "Si -3.885 3.868 14.272", "Si -3.893 5.797 15.635", "Si -1.971 1.964 16.997", "Si -5.786 4.133 7.540", "Si -0.011 7.634 8.825", "Si -0.021 9.568 10.186", "Si 1.901 5.775 11.547", "Si 1.893 7.705 12.910", "Si -3.885 7.717 14.272", "Si -3.893 9.647 15.635", "Si -1.971 5.813 16.997", "H 1.915 5.606 7.338", "H -5.786 7.416 6.167", "H -1.936 1.756 7.336", "H 1.914 7.415 6.167", "H -1.935 3.566 6.167", "H -1.937 5.606 7.338", "H -1.935 9.455 7.336", "H -1.936 7.415 6.167", "H -5.785 5.606 7.337", "H -5.785 3.566 6.167", "Si -5.829 3.893 18.360", "Si -0.057 7.758 19.722", "Si -0.065 9.687 21.086", "Si 1.858 5.854 22.449", "Si 1.850 7.783 23.813", "Si -3.928 7.797 25.175", "Si -3.936 9.726 26.541", "Si -2.011 5.882 27.892", "Si -2.013 7.808 29.250", "Si -0.105 3.965 30.629", "Si 1.870 3.893 18.359", "Si -3.906 3.908 19.722", "Si -3.915 5.838 21.084", "Si -1.992 2.003 22.448", "Si -2.002 3.935 23.809", "Si -3.927 11.647 25.177", "Si -0.088 2.033 26.534", "Si -2.012 9.742 27.902", "Si -5.883 3.983 29.256", "Si -0.101 7.822 30.626", "Si 1.870 7.743 18.360", "Si -3.907 7.758 19.722", "Si -3.915 9.688 21.084", "Si -1.994 5.854 22.446", "Si -2.003 7.783 23.809", "Si -0.079 3.949 25.169", "Si -0.085 5.878 26.531", "Si -5.867 5.903 27.897", "Si 1.827 3.983 29.266", "Si -3.962 4.005 30.607", "Si -1.979 3.893 18.360", "Si 3.792 7.758 19.722", "Si -0.065 1.989 21.085", "Si -1.994 9.703 22.447", "Si -5.852 3.932 23.810", "Si -0.081 7.798 25.171", "Si -0.089 9.728 26.533", "Si 1.832 5.898 27.901", "Si 1.827 7.827 29.266", "Si -3.934 7.853 30.610", "Si -1.979 7.743 18.360", "Si -0.057 3.909 19.723", "Si -0.065 5.838 21.086", "Si -5.842 5.853 22.447", "Si -5.849 7.782 23.810", "Si -3.930 3.948 25.171", "Si -3.938 5.875 26.535", "Si -2.017 2.040 27.894", "Si -2.024 3.962 29.259", "Si 3.747 7.843 30.636", "Si -0.102 5.888 31.987", "Si -5.848 5.915 33.378", "Si -5.851 7.797 34.791", "Si -3.827 4.028 36.277", "Si -3.046 5.974 37.616", "Si -0.149 9.778 31.949", "Si 1.842 5.836 33.328", "Si 1.756 7.800 34.565", "Si -3.884 7.774 36.184", "Sb -4.300 9.969 37.451", "Si -3.958 5.943 31.966", "Si -2.105 2.085 33.301", "Si -2.087 4.046 34.637", "Si 3.660 8.055 35.863", "Si -0.764 2.135 37.251", "Si -3.929 9.771 31.994", "Si -2.045 5.978 33.327", "Si -2.012 7.907 34.724", "Si -0.192 4.005 35.982", "Si -0.575 5.892 37.302", "Si -0.108 2.058 32.024", "Si -2.019 9.839 33.395", "Si -5.789 4.055 34.828", "Si -0.076 7.839 36.054", "Si -3.175 1.998 37.300", "Ti -3.247 10.954 39.904", "N -3.282 6.139 39.449", "Ti -4.237 9.064 41.971", "N -4.203 4.229 41.907", "Ti -5.173 7.114 44.030", "N -1.322 10.012 44.078", "Ti -2.247 8.162 39.949", "N -2.247 3.314 39.898", "Ti -3.218 6.130 41.940", "N 0.610 9.054 41.952", "Ti -4.213 4.241 44.022", "N -0.358 7.126 44.059", "Ti 0.600 9.027 39.850", "N 0.641 4.191 39.863", "Ti -0.335 7.101 41.947", "N -0.359 2.297 41.953", "Ti -1.321 5.203 44.049", "N 2.524 8.083 44.080", "Ti 1.584 6.187 39.808", "N -6.129 5.155 39.828", "Ti 0.580 4.215 41.959", "N -3.255 10.959 41.951", "Ti -0.358 2.303 44.066", "N -4.214 9.042 44.072", "Ti -5.232 7.125 39.955", "N -1.342 10.001 39.881", "Ti -6.161 5.177 41.974", "N -2.280 8.074 41.933", "Ti -3.247 10.967 44.066", "N -3.244 6.159 44.041", "Ti -4.267 4.145 39.903", "N -0.351 7.201 39.886", "Ti -1.295 9.999 41.971", "N -1.310 5.200 41.904", "Ti -2.282 8.078 44.030", "N -2.284 3.277 44.061", "Ti -1.182 5.130 39.818", "N 2.515 8.073 39.897", "Ti -2.248 3.268 41.936", "N 1.568 6.155 41.915", "Ti 0.600 9.064 44.078", "N 0.603 4.237 44.072", "Ti -0.329 2.227 39.840", "N -4.205 8.935 39.987", "Ti 2.510 8.105 41.975", "N -5.169 7.100 41.934", "Ti 1.562 6.166 44.075", "N -6.136 5.196 44.071", "Ti -6.137 5.204 46.169", "N -2.288 8.090 46.150", "Ti -3.253 10.984 48.259", "N -3.255 6.174 48.266", "Ti -4.222 9.070 50.376", "N -4.222 4.257 50.374", "Ti -5.188 7.151 52.482", "N -1.338 10.038 52.482", "Ti -6.150 5.226 54.584", "N -2.300 8.113 54.584", "Ti -1.326 10.020 46.181", "N -1.326 5.206 46.153", "Ti -2.295 8.101 48.264", "N -2.294 3.290 48.280", "Ti -3.259 6.180 50.357", "N 0.590 9.068 50.370", "Ti -4.225 4.263 52.482", "N -0.376 7.151 52.482", "Ti -1.338 10.038 54.584", "N -1.338 5.226 54.584", "Ti -2.288 3.288 46.167", "N 1.558 6.169 46.164", "Ti 0.591 9.060 48.254", "N 0.594 4.250 48.276", "Ti -0.370 7.143 50.376", "N -0.371 2.332 50.373", "Ti -1.338 5.226 52.482", "N 2.512 8.113 52.482", "Ti -2.300 3.301 54.584", "N 1.549 6.188 54.584", "Ti 2.522 8.093 46.171", "N -5.176 7.127 46.150", "Ti 1.560 6.174 48.256", "N -6.140 5.213 48.276", "Ti 0.590 4.255 50.370", "N -3.258 10.993 50.373", "Ti -0.376 2.339 52.482", "N -4.225 9.076 52.482", "Ti 2.512 8.113 54.584", "N -5.188 7.151 54.584", "Ti -4.213 9.049 46.170", "N -4.213 4.243 46.146", "Ti -5.181 7.137 48.264", "N -1.330 10.024 48.277", "Ti -6.148 5.219 50.371", "N -2.297 8.106 50.374", "Ti -3.263 11.000 52.482", "N -3.263 6.188 52.482", "Ti -4.225 9.076 54.584", "N -4.225 4.264 54.584", "Ti -3.254 6.167 46.178", "N 0.599 9.055 46.165", "Ti -4.218 4.249 48.264", "N -0.370 7.136 48.279", "Ti -1.332 10.031 50.367", "N -1.335 5.219 50.371", "Ti -2.300 8.113 52.482", "N -2.300 3.301 52.482", "Ti -3.263 6.188 54.584", "N 0.587 9.076 54.584", "Ti -0.367 7.128 46.164", "N -0.365 2.318 46.165", "Ti -1.329 5.215 48.257", "N 2.520 8.100 48.280", "Ti -2.295 3.294 50.377", "N 1.553 6.181 50.371", "Ti 0.587 9.076 52.482", "N 0.587 4.263 52.482", "Ti -0.376 7.151 54.584", "N -0.376 2.339 54.584", "Ti 0.600 4.241 46.173", "N -3.253 10.979 46.163", "Ti -0.369 2.325 48.261", "N -4.217 9.059 48.280", "Ti 2.515 8.108 50.378", "N -5.184 7.144 50.374", "Ti 1.549 6.188 52.482", "N -6.150 5.226 52.482", "Ti 0.587 4.264 54.584", "N -3.263 11.000 54.584"]}, "notes_on_the_results": {"warnings": ["In r²SCAN a site in the first atomic layer of Si is only 0.10 eV over the interface's lowest and gives a shift of −0.19 eV, so the shift hangs on which is taken.", "At the interface, the lowest site is a distorted one only at the higher density, and the lower density's values take an undistorted one.", "In r²SCAN a site about halfway to the interior of Si differs from the like site there by −0.16 eV, so that reference depends on its depth or its neighbours.", "In r²SCAN the segregation energy from Si changes by +0.20 eV at the lower density, so the main value isn't a lone dopant's."]}, "run_times": ["r²SCAN relaxation in our DFT code, 25 runs (253 atoms): 705 to 1,434 s each on 16 vCPUs (AMD EPYC).", "search of the dopant's sites with the learned potential PET-MAD (253 atoms): 725 s on 16 vCPUs (AMD EPYC).", "r²SCAN single point in our DFT code, 14 runs (253 to 506 atoms): 464 to 1,308 s each on 32 vCPUs (AMD EPYC).", "HSE06 single point in our DFT code, 10 runs (253 atoms): 306 to 442 s each on 32 vCPUs (AMD EPYC, Intel Xeon).", "r²SCAN single point in our DFT code, 10 runs (253 atoms): 158 to 369 s each on 16 vCPUs (AMD EPYC).", "r²SCAN relaxation in our DFT code, 4 runs (506 atoms): 795 to 1,868 s each on 32 vCPUs (AMD EPYC).", "run in our DFT code that needed a larger machine (506 atoms): 1,630 s on 32 vCPUs (AMD EPYC).", "run in our DFT code that needed a larger machine (506 atoms): 1,179 s on 60 vCPUs (AMD EPYC).", "r²SCAN single point in our DFT code (506 atoms): 1,396 s on 60 vCPUs (Intel Xeon).", "r²SCAN band edges of a bulk crystal in our DFT code, 2 runs (2 atoms): 5 s each on 16 vCPUs (AMD EPYC).", "HSE06 band edges of a bulk crystal in our DFT code (2 atoms): 7 s on 16 vCPUs (AMD EPYC)."]}